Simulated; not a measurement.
{"formula": "NbC", "space_group": "Fm-3m", "property": "core-level shift in X-ray photoemission", "of": {"line": "C 1s", "reference": "graphite, in space group 194"}, "method": {"name": "r²SCAN without spin–orbit coupling, with a core electron lifted to the Fermi level on one atom in a supercell of 32 atoms, and the valence electrons relaxed (ΔSCF). Our own script subtracts the reference crystal's result", "program": "VASP 6.6.1", "known_error": "In our tests on 43 lines of metals it missed the measured shifts by 0.3 eV on average, and Pd's and Pt's in intermetallics were about 0.6 too high."}, "notes": ["A positive shift is a higher binding energy than the reference's. The initial-state part is from the level's depth in the ground state, and the screening part is positive where the hole is screened less well than in the reference. Satellites, vibrations and surfaces are left out.", "The level's depth is from the crystal's own cell, and the screening part from two runs of the supercell with the same settings, with the hole and without. There the hole's atom is a species of its own, and the others may have softer PAW files.", "The reference was calculated at its measured structure."], "values": {"binding_energy_from_the_fermi_level_eV": 282.77, "binding_energy_shift_eV": -1.63, "initial_state_part_eV": -0.32, "screening_part_eV": -1.31, "counted_from": "the Fermi level", "reference_counted_from": "the Fermi level"}, "structure": {"cell": {"a": 4.482}, "sites": [["Nb", "4a", 0, 0, 0], ["C", "4b", 0.5, 0.5, 0.5]], "relaxed_in": "r²SCAN", "starting_structure": "a measured one from the Crystallography Open Database"}, "ground_state": {"method": "r²SCAN", "program": "our DFT code", "energy_above_hull_meV_per_atom": 5, "magnetic_order": "none"}, "run_times": {"this_property": ["VASP, r²SCAN ground state with its core levels, 2 runs: 23 s (4 atoms, 7,290 k-points) and 26 s (2 atoms, 21×21×21 k-mesh) on 16 vCPUs (AMD EPYC).", "VASP, r²SCAN ΔSCF core-level binding energy from a ground state and a core-hole run, 2 runs: 86 s (32 atoms, 4×4×4 k-mesh) and 6.3 min (96 atoms, 48 k-points) on 16 vCPUs (AMD EPYC).", "Together these used 2.3 vCPU-hours.", "Its runs, timed or not, include those on its reference."]}}